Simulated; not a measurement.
{"formula": "Ca3MnN4", "space_group": "Pnma", "property": "Bader charges", "method": {"name": "r²SCAN, with Bader's analysis of the density", "program": "our DFT code", "known_error": "In our tests on over 100 crystals, our DFT code's and VASP's mean charges of an element differed by 0.01 e in the median, and by about 0.3 e at most, in perchlorates, where our DFT code's match a calculation with all the electrons."}, "notes": ["Sites are numbered by element in the order of the structure's list, and are given only where an element's atoms differ by 0.05 e or more.", "A Bader charge is not an oxidation state: in a salt it's usually smaller, and in an alloy it also counts how the atoms share the space.", "Our own script averages the atoms' charges, and gives any maximum of the density on a bond between two like atoms of a non-metal or metalloid to those atoms.", "Electrons between the atoms, as in an electride, count as an atom's unless the density has a maximum there.", "The remaining notes are on the crystal's structure and ground state.", "r²SCAN can give a metal moments that are too large, or that the real one lacks, and can choose the wrong order."], "caution": "The crystal's structure or ground state is in some doubt; see the notes after the results.", "values": {"mean_charges_e": {"Ca": 1.47, "Mn": 1.52, "N": -1.48}, "charges_of_unlike_sites_e": {"N1": -1.53, "N2": -1.5, "N3": -1.45}, "mean_basin_volumes_Å3": {"Ca": 12.2, "Mn": 7.8, "N": 15.6}}, "structure": {"cell": {"a": 7.02, "b": 8.268, "c": 7.37}, "sites": [["Ca", "4c", 0.1461, 0.25, 0.0547], ["Ca", "8d", 0.0572, 0.5436, 0.2825], ["Mn", "4c", 0.2154, 0.25, 0.509], ["N", "4c", 0.192, 0.25, 0.7449], ["N", "4c", 0.4921, 0.25, 0.0861], ["N", "8d", 0.1685, 0.5747, 0.953]], "relaxed_in": "r²SCAN", "starting_structure": "a calculated one from the Alexandria database"}, "ground_state": {"method": "r²SCAN", "program": "our DFT code", "energy_above_hull_meV_per_atom": 31, "magnetic_order": "ferromagnetic"}, "notes_on_the_results": {"notes": ["The remaining notes are on the crystal's structure and ground state.", "Without a U, r²SCAN may turn an insulating nitride with moments into a metal: in our tests HSE06 opened a gap of over 0.3 eV in 12 of 40 such metals."]}, "run_times": {"this_property": ["Our DFT code, r²SCAN single point with Bader charges (32 atoms, 240 k-points, spin-polarised): 1.8 min on 16 vCPUs (AMD EPYC)."]}}